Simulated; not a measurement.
{"formula": "Ni2RhP", "space_group": "Cmcm", "property": "electric field gradients and quadrupole couplings", "method": {"name": "r²SCAN", "program": "our DFT code", "known_error": "In our tests on 74 crystals, 83 quadrupole couplings of various elements lay typically 10% from the measured ones, and within 25% four times in five, though small ones can be far off."}, "notes": ["The gradients are for atoms at rest. Vzz is the tensor's principal value of largest size. A coupling is the size of eQVzz/h, for the isotope's tabulated quadrupole moment Q (Stone, IAEA, INDC(NDS)-0833, 2021).", "The gradient at Ni is less sure than the known error says. In our repeats of gradients over 0.3 × 10²¹ V/m² that passed our other checks, our DFT code's and VASP's sizes differed by over a quarter at 17 of 48 sites of Ni and 12 of 44 of Ir, against 4% of all others."], "caution": "Some of these results are doubtful; see the notes after them.", "structure": {"cell": {"a": 3.468, "b": 8.011, "c": 6.631}, "sites": [["Ni", "8f", 0, 0.1467, 0.0575], ["Rh", "4c", 0, 0.4426, 0.25], ["P", "4c", 0, 0.7372, 0.25]], "relaxed_in": "r²SCAN", "starting_structure": "a calculated one from the Alexandria database"}, "values": {"sites": {"Ni": {"Vzz_1e21_V_per_m2": -3.11, "asymmetry": 0.57, "Vzz_axis": "at 57° to its shortest bond (to P)", "isotope": "61Ni", "quadrupole_coupling_size_MHz": 12.2, "highest_NQR_line_MHz": 6.4}, "Rh": {"Vzz_1e21_V_per_m2": -5.08, "asymmetry": 0.53}, "P": {"Vzz_1e21_V_per_m2": -0.4, "asymmetry": 0.19}}}, "ground_state": {"method": "r²SCAN", "program": "our DFT code", "energy_above_hull_meV_per_atom": 49, "magnetic_order": "none"}, "notes_on_the_results": {"notes": ["By Löwdin's projections, Ni's d orbitals hold 8.89 electrons, and dxy + dx²−y² − (dxz + dyz)/2 − dz² is −0.08, with z along the axis of Vzz. These counts move charge from anions to cations, so they compare only between sites with like neighbours, and to about 0.03 electron. A positive imbalance makes Vzz more positive, but uneven p orbitals, which aren't counted, often outweigh it.", "At Rh and P, a coarser mesh of k-points may change the gradient by up to a quarter, or by 0.04 × 10²¹ V/m² where it is small."]}, "run_times": {"this_property": ["Our DFT code, r²SCAN single point with electric field gradients, 2 runs (8 atoms): 13 s (1,920 k-points) and 22 s (4,200 k-points) on 16 vCPUs (AMD EPYC).", "Our DFT code, r²SCAN single point (8 atoms, 1,024 k-points): 46 s on 4 vCPUs (AMD EPYC).", "Together these used 12 vCPU-minutes."]}}